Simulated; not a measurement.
{"formula": "GaAlCrF6", "space_group": "C2", "property": "piezoelectric response", "method": {"name": "r²SCAN+U (U = 1 eV on Cr), from the Berry phases and stresses of strained cells, the Born charges and the vibrations at Γ, at 0 K, with those charges from Berry phases, and with the electronic permittivity in HSE06, in its magnetic order", "program": "dft", "known_error": "In our tests of r²SCAN on three crystals like wurtzite, d₃₃ was 2 to 20% from the measured one, and a soft crystal's coefficients, or those whose electrons' and atoms' parts largely cancel, can be much further off; none of those tests was on a magnet."}, "notes": ["Perturbation theory here doesn't take r²SCAN with spin, so the electronic permittivity, on which k² and g rest in part, is HSE06's. In our tests HSE06's electronic permittivity was 5% below the measured one in MnO, and 7 to 25% below PBEsol+U's in four oxides.", "The coefficients are the independent ones of one domain, in Voigt's notation, with x along a and y in the plane of a and b. e is for a held strain, and d for a free crystal. Both change sign in the inverted crystal.", "The remaining notes are on the crystal's structure and ground state.", "In our tests on five chlorides and bromides, the gap in r²SCAN with a U was up to 1.5 eV too narrow. We have tested no fluoride, whose gap may be several eV too narrow.", "r²SCAN+U can choose the wrong magnetic order, or give one to a crystal that really has none."], "caution": "The crystal's structure or ground state is in some doubt; see the notes after the results.", "values": {"largest_longitudinal_e_C_per_m2": 0.43, "largest_longitudinal_d_pC_per_N": 11.7, "largest_shear_d_pC_per_N": 23.8, "size_of_hydrostatic_d_pC_per_N": 10.4, "largest_longitudinal_g_mV_m_per_N": 165, "largest_thickness_coupling_k2_percent": 4.6, "largest_shear_thickness_coupling_k2_percent": 6.4, "largest_clamped_film_e31f_C_per_m2": 0.52, "largest_harvesting_figure_GPa": 2.6, "e_C_per_m2": {"e14": 0.09, "e16": 0.09, "e21": 0.5, "e22": 0.27, "e23": 0.22, "e25": 0.09, "e34": -0.12, "e36": 0.33}, "d_pC_per_N": {"d14": 10.8, "d16": 8.9, "d21": 5.9, "d22": 0.0, "d23": 4.5, "d25": 10.1, "d34": -4.1, "d36": 22.5}, "elastic_constants_GPa": {"C11": 67.7, "C12": 41.4, "C13": 20.0, "C22": 78.5, "C23": 19.0, "C33": 29.6, "C44": 11.0, "C55": 9.7, "C66": 13.9, "C15": 0.8, "C25": -5.9, "C35": -3.2, "C46": -3.2}}, "structure": {"cell": {"a": 5.582, "b": 8.828, "c": 5.471, "beta": 90.83}, "sites": [["Ga", "2a", 0, 0, 0], ["Al", "2b", 0, 0.3118, 0.5], ["Cr", "2b", 0, 0.6501, 0.5], ["F", "4c", 0.1147, 0.4693, 0.6887], ["F", "4c", 0.1252, 0.176, 0.7085], ["F", "4c", 0.215, 0.8043, 0.6592]], "relaxed_in": "r²SCAN+U (U = 1 eV on Cr)", "starting_structure": "a calculated one from the Alexandria database"}, "ground_state": {"method": "r²SCAN+U", "program": "dft", "energy_above_hull_meV_per_atom": 162, "magnetic_order": "ferromagnetic", "kind_of_order_is_decided_in_this_method": false}, "notes_on_the_results": {"notes": ["The longitudinal e is largest in size along (x, y, z) = (0.66, 0.66, 0.34), at +0.43 C/m². Of that, −0.04 comes from the electrons with the atoms held, and +0.47 from the atoms' shifts, to which the vibration at 89 cm⁻¹ (71% Ga and 19% F, by kinetic energy) gives +0.26.", "A plate's most nearly longitudinal thickness vibration has a coupling k² of up to 4.6%, with the plate's normal along (x, y, z) = (0.63, 0.63, 0.44). Along it, the static permittivity with the cell held is 7.5, and the stiffness against stretching is 54 GPa. A shear thickness vibration's k² is up to 6.4%, with the normal along (x, y, z) = (0.85, 0.00, 0.53). Its motion is along (x, y, z) = (0.00, 1.00, 0.00), with an e of 0.22 C/m² in size and a stiffness at zero field of 10.2 GPa. The static permittivity along that normal is 7.7.", "In a film that its substrate holds in the plane, the transverse coefficient e₃₁,f, which is the charge on its faces for a stretch in the plane, is up to 0.52 C/m² in size, with the film's normal along (x, y, z) = (−0.27, 0.47, 0.84). With that normal, e₃₁,f is +0.52 C/m² for a stretch along (x, y, z) = (0.73, 0.67, −0.14), against +0.18 for one across that. Of the +0.52, +0.10 comes from the electrons with the atoms held, and +0.42 from the atoms' shifts, to which the vibration at 69 cm⁻¹ (68% Ga and 24% F, by kinetic energy) gives +0.21. The harvesting figure e₃₁,f²/ε is up to 2.6 GPa, with the normal along b, where e₃₁,f is 0.41 C/m² in size and the film's relative permittivity is 7.1.", "In size, the largest longitudinal d is 11.7 pC/N, along (x, y, z) = (0.66, 0.58, 0.48). The largest voltage coefficient g of a plate with electrodes on its faces, which is d over the free crystal's permittivity, both along its normal, is 165 mV m/N, along (x, y, z) = (0.70, 0.59, 0.41). The largest shear coefficient of any cut is 23.8 pC/N in size, with the field along (x, y, z) = (0.19, 0.00, 0.98), and the shear in the plane normal to the field. The hydrostatic coefficient, which is the polarisation that an equal pressure on all sides gives, is 10.4 pC/N in size. For a field along the polar axis, in whichever sense gives the larger result, the least of the three principal strain coefficients is 0.0 pC/N. That is no further from zero than its error of 0.8 pC/N, so its sign isn't settled.", "For comparison, the crystal was relaxed again and calculated wholly in PBEsol, with a U of 2.8 eV on Cr. Its volume there is 0.8% smaller. Its gap on the k-mesh is then 2.55 eV. That gives a largest longitudinal e of 0.39 C/m² and d of 8.9 pC/N. That relaxation, and any run in PBEsol with phonons or Berry phases, count in this record's times, but not in its values.", "The remaining notes are on the crystal's structure and ground state.", "The magnetic order is undecided, since the lowest states are too close to rank with confidence.", "The gap depends on the order: in r²SCAN+U and on the same k-points, another state, with opposed spins and no net moment, has a gap that is 0.07 eV wider."]}, "run_times": {"this_property": ["r²SCAN+U finite-difference Γ-point phonons with their ground state (9 atoms, 5×5×5 k-mesh, spin-polarised): 2.8 min on 16 vCPUs (Intel Xeon).", "r²SCAN+U single point with Berry-phase polarisation, 16 runs (9 atoms, spin-polarised): from 32 s to 64 s (both of those: 5×5×5 k-mesh) on 4 vCPUs (Intel Xeon), summing to 12 min.", "r²SCAN+U single point with Berry-phase polarisation, 24 runs (9 atoms, 6×6×6 k-mesh, spin-polarised): 11 to 34 s each on 16 vCPUs (Intel Xeon), summing to 8.6 min.", "HSE06 single point (9 atoms, 32 k-points, spin-polarised): 52 s on 16 vCPUs (Intel Xeon).", "HSE06 DFPT permittivity and Born charges with their ground state (9 atoms, 32 k-points, further k-points of its own for the field's response, spin-polarised): 2.4 min on 16 vCPUs (Intel Xeon).", "PBEsol+U single point, 4 runs (9 atoms, spin-polarised): from 9 s (45 k-points, light settings) to 14 s (72 k-points) on 4 vCPUs (Intel Xeon), summing to 48 s.", "PBEsol+U search for the lowest filling of the orbitals, 2 runs (9 atoms, 3×3×3 k-mesh, spin-polarised, light settings): 7 to 8 s each on 4 vCPUs (Intel Xeon).", "PBEsol+U relaxation (9 atoms, 72 k-points, spin-polarised, 8 steps): 33 s on 4 vCPUs (Intel Xeon).", "PBEsol+U relaxation (9 atoms, 300 k-points, spin-polarised, 2 steps): 16 s on 16 vCPUs (Intel Xeon).", "PBEsol+U single point with band energies (9 atoms, 300 k-points, bands at 135 k-points, spin-polarised): 18 s on 16 vCPUs (Intel Xeon).", "PBEsol+U single point with band energies (9 atoms, 300 k-points, bands at 22 k-points, spin-polarised): 53 s on 4 vCPUs (Intel Xeon).", "PBEsol+U DFPT Γ-point phonons, permittivity and Born charges with their ground state (9 atoms, 5×5×5 k-mesh, further k-points of its own for the field's response, spin-polarised): 65 s on 16 vCPUs (Intel Xeon).", "PBEsol+U single point with Berry-phase polarisation, 9 runs (9 atoms, 5×5×5 k-mesh, spin-polarised): 20 to 49 s each on 4 vCPUs (Intel Xeon), summing to 4.6 min.", "Together these used 5.6 vCPU-hours."]}}